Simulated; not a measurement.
{"formula": "Ti3MnPd12", "space_group": "P4/mmm", "property": "relaxed structure and formation energy", "method": {"name": "r²SCAN", "program": "dft", "known_error": "On magnetic metals in our tests, it missed measured formation enthalpies by 0.08 eV per atom and volumes by 2% on average. Its competing phases and elements may have used any of our builds. Put on one zero, their energies agreed within 0.13 meV per atom in nine of ten, but about one magnetic run in fifty ended in another state."}, "notes": ["A learned potential took the relaxation's first steps, and DFT finished it. No distortion of lower symmetry was looked for, except any that an order of spins or orbitals brings, so the crystal may be unstable against one.", "The hull is built from a list of measured and predicted phases of these elements, in the same method. Most of those were relaxed by a learned potential and then loosely by DFT, which in a few left the potential's cell as it was.", "In our tests the cohesive energies of 22 transition metals missed by 0.4 eV per atom on average, and a compound carries its elements' errors in proportion.", "The states at the Fermi level are averaged over about 0.1 eV.", "A label such as Ti1 counts that element's sites, in the structure's order.", "The formation energy is relative to ω-Ti (lower in r²SCAN than its usual form), antiferromagnetic δ-Mn (lower in r²SCAN than its usual form) and fcc Pd (ferromagnetic in r²SCAN, unlike the real metal; the moments lower that metal by about 10 meV per Pd atom).", "Our list of phases has no other structure of this formula, so none was compared.", "r²SCAN can give a metal moments that are too large, or that the real one lacks, and can choose the wrong order."], "caution": "Some of these results are doubtful; see the notes after them.", "values": {"formation_energy_eV_per_atom": -0.602, "energy_above_hull_meV_per_atom": 0, "cohesive_energy_eV_per_atom": 4.76, "band_gap_eV": 0.0, "states_at_fermi_level_per_eV_per_atom": 0.3, "unenhanced_sommerfeld_coefficient_mJ_per_K2_per_mol_of_atoms": 0.71, "density_g_per_cm3": 10.35, "volume_Å3_per_atom": 14.8, "magnetic_order": "ferromagnetic", "kind_of_order_is_decided_in_this_method": false, "net_moment_μB_per_formula_unit": 4.49, "dimensions_of_bonding": 3, "is_polar": false, "nearest_neighbours_Å": {"Ti–Pd": 2.67, "Pd–Pd": 2.74, "Mn–Pd": 2.75}, "neighbours": {"Ti1 and Ti2": "12 Pd at 2.67 to 2.82 Å [cuboctahedron]", "Mn": "12 Pd (4 at 2.75 and 8 at 2.80 Å) [cuboctahedron]", "Pd1, Pd3 and Pd4": "8 Pd at 2.74 to 2.75 Å and 4 Ti at 2.74 to 2.82 Å [cuboctahedron]", "Pd2": "4 Mn at 2.75 Å and 8 Pd at 2.80 Å [cuboctahedron]", "Pd5": "2 Ti at 2.67 Å, 8 Pd (2 at 2.74, 4 at 2.75 and 2 at 2.80 Å) and 2 Mn at 2.80 Å [cuboctahedron]"}, "shortest_distances_of_other_pairs_Å": {"Ti–Mn": 3.84, "Ti–Ti": 3.9, "Mn–Mn": 3.9}, "lowest_mixture_of_other_formulas": [{"formula": "Ti4MnPd15", "space_group": "P4/mmm", "share_of_atoms": 0.625, "formation_energy_eV_per_atom": -0.615, "structure_is_from": "Alexandria"}, {"formula": "Ti2MnPd9", "space_group": "P4/mmm", "share_of_atoms": 0.375, "formation_energy_eV_per_atom": -0.578, "structure_is_from": "Alexandria"}], "energy_above_that_mixture_meV_per_atom": -1}, "structure": {"cell": {"a": 3.896, "c": 15.601}, "sites": [["Ti", "1a", 0, 0, 0], ["Ti", "2g", 0, 0, 0.2541], ["Mn", "1b", 0, 0, 0.5], ["Pd", "1c", 0.5, 0.5, 0], ["Pd", "1d", 0.5, 0.5, 0.5], ["Pd", "2h", 0.5, 0.5, 0.2475], ["Pd", "4i", 0, 0.5, 0.1236], ["Pd", "4i", 0, 0.5, 0.3712]], "relaxed_in": "r²SCAN", "before_relaxation": {"source": "a guess, made by putting other elements into a known structure and scaling its cell", "space_group": "P4/mmm", "cell": {"a": 3.914, "c": 15.67}, "sites": [["Ti", "1a", 0, 0, 0], ["Ti", "2g", 0, 0, 0.2548], ["Mn", "1b", 0, 0, 0.5], ["Pd", "1c", 0.5, 0.5, 0], ["Pd", "1d", 0.5, 0.5, 0.5], ["Pd", "2h", 0.5, 0.5, 0.2486], ["Pd", "4i", 0, 0.5, 0.1242], ["Pd", "4i", 0, 0.5, 0.3725]]}}, "notes_on_the_results": {"notes": ["The magnetic order is undecided, since the lowest states are too close to rank with confidence."]}, "run_times": {"relaxation_and_ground_state": ["The learned potential PET-OMat, first guess at the structure, which DFT may not use (16 atoms): 7 s on 4 vCPUs (AMD EPYC).", "r²SCAN single point, 3 runs (16 atoms, spin-polarised): from 11 s (32 k-points) to 29 s (200 k-points, light settings) on 4 vCPUs (AMD EPYC), summing to 65 s.", "r²SCAN single point, 10 runs (spin-polarised): from 9 s (16 atoms, 256 k-points, light settings) to 3.1 min (64 atoms, 64 k-points, light settings) on 16 vCPUs (Intel Xeon), summing to 9.8 min.", "r²SCAN relaxation (16 atoms, 196 k-points, spin-polarised, 6 steps): 30 s on 16 vCPUs (Intel Xeon).", "r²SCAN single point with band energies (16 atoms, 1,152 k-points, bands at 111 k-points, spin-polarised): 76 s on 16 vCPUs (Intel Xeon).", "Together these used 3.2 vCPU-hours."]}}